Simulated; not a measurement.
{"property": "capture of carriers at a defect's level", "host": "β-Si₃N₄", "formula": "Si3N4", "space_group": "P6_3/m", "defect": "a vacancy of N next to a vacancy of Si", "symbol": "v_N–v_Si", "level": "(0/-1)", "lies_on": "site 1 of N's 2 kinds (3 Si at a mean 1.73 Å in the crystal)", "method": "Every value is calculated by DFT, and not measured, in our plane-wave PAW DFT code. Each is under its method's name: the screened hybrid HSE06; DD-r²SCAN, which is r²SCAN with a share of 1/ε∞ = 0.248 of unscreened exact exchange; the middle-range hybrid HISS; or plain r²SCAN, whose gap is too narrow. The cell has 168 sites, on r²SCAN's lattice, with one mean-value k-point and smooth cutoffs centred on 480 eV (HSE06 and HISS) and 510 eV (DD-r²SCAN and r²SCAN). Each charge's start came from a search of many sites, shapes and spins in r²SCAN and HSE06, on an earlier build. HSE06 relaxed those starts. To find two states that a downhill path joins, one charge's structure is then given the other charge and relaxed. Each method relaxed both states at those spins, and followed each along the line through the minima, with closed shells kept unpolarised. Lower electronic states were searched for at both minima's structures, and not at the other points. The points take a looser SCF tolerance than the default, which moved a test's energy by under 0.2 meV. Where the carrier leaves its orbital on the defect, the difference of the two curves is extended as a straight line. Levels have Kumagai and Oba's correction (Phys. Rev. B 89, 195205), and count from that method's own band edges. The ions beyond the cell are added, as a second vibration that a point charge displaces, to the relaxation energies, Huang–Rhys factors, light, barriers and cross-sections. Cross-sections follow Alkauskas, Yan and Van de Walle (Phys. Rev. B 90, 075202), on each method's anharmonic curves. All take HSE06's electron–phonon coupling with the bands within 26 meV of the edge, uncorrected for the cell's charge, and a point charge's Sommerfeld factor at HSE06's harmonic mean mass. That analysis is by our own code. There is no spin–orbit coupling, dispersion term, vibrational entropy or narrowing of the gap by vibrations.", "lab_check": {"result": "This kind missed most of the marks that were set before it was compared with measurements. Only its levels passed. The figures are HSE06's, mostly for Si, Ge and GaN, and no gate oxide or silicon nitride was checked.", "levels": "Passed in HSE06 and DD-r²SCAN, and missed in the other two. 55 of 57 were found, and missed by 0.13 eV on average (10% of the gap), and by up to 0.67. DD-r²SCAN's missed by 0.13, HISS's by 0.18 and r²SCAN's by 0.28. Differences within a host missed by 0.14 eV, which is 90% of their mean size, though those over 0.2 eV had the right sign in 93% of pairs. The only three in oxides (Ga₂O₃ and ZnO) were all about 0.4 eV too shallow (34 to 71% of their depth). HSE06's gaps of GaN and AlN are 8% too narrow, and the other hybrids' 5 to 16% too wide. Oxides' gaps may be further off.", "relaxation_energies": "Missed. 20 were too large by 0.17 eV on average (53% of the measured mean), as an offset and not a factor, and the other hybrids' were larger still. In GaN about 0.07 eV of that comes from how the measured ones are defined. Changes within a host were good to 28%, and those over 0.1 eV had the right sign in 96% of pairs. Ten phonon energies were 37% too low, largely as they leave out the ions beyond the cell.", "light": "Missed. All 16 energies were too low, by 0.45 eV on average (17%; DD-r²SCAN's missed by 12% and HISS's by 11%) and by up to 1.3 in ZnO, though changes over 0.2 eV within a host all had the right sign. Ten widths in GaN were within 11% on average, but their order was unreliable.", "cross_sections": "Missed badly. 30 of 44 got a value. The 16 that release under three times their relaxation energy were off by a median factor of 10, and by up to 10⁵. The other 14 were off by a median factor of about 6,000, and by up to 10¹⁰ or more, nearly all too low, as were all 7 at attractive centres.", "barriers": "Missed. The cross-sections' own had a value for only 11, which missed by 0.02 eV on average, or as much as their size. Of the 16 classical barriers on the curves, 8 were under 0.1 eV, and the rest were 0.12 to 2.3 eV. So a high barrier or a small cross-section here doesn't show that the real capture is slow."}, "known_error": "A random sample, of 69 levels of 25 defects, was repeated in HSE06 in a cell about twice as large, at one k-point. In gaps over 2 eV the levels moved by 0.3% of the gap on average, the relaxation energies by 1.5% of their mean and the barriers by 5% of theirs. In narrower gaps those were 1.3%, 7% and 27%, the last mostly in a few cases. Cross-sections typically moved under twofold, but at worst by over 10⁵ (in Ge). By the later, fuller set of those repeats, about one in nine distances between the minima, and one in seven Huang–Rhys factors, moved by 10% or more. Searching 26 crossings in all coordinates changed their barriers by about 20% of their mean, and lowered 5 by over 0.1 eV. In a small cell, VASP's HSE06 repeated 172 sums of the two relaxation energies to 0.3% of their mean in the wider gaps, and to 0.5% in the narrower. In one more it ended in another electronic state, and was 55% higher. A barrier that rests on an extended curve is rough. Searching 61 defects again, with three times the random moves, found a lower state at 7 of their 183 stable charges (4%).", "definitions": "Q is the mass-weighted distance along the straight line from the higher charge's minimum (x = 0) to the lower's (x = 1). A charge's relaxation energy is its energy at the other's structure above its own minimum. Its phonon energy is from the cell's curvature along Q about that minimum, and its Huang–Rhys factor counts the phonons in its relaxation. A barrier on the curves is the least classical energy at which the two states meet, with the carrier at its band's edge. Tunnelling or a crossing off the line can make a real activation energy far lower, and a repulsive centre's field adds to it. Marcus's is (released − λ)²/4λ, for the mean relaxation energy λ, where the two are within twofold. A capture is inverted if it releases more than the final charge's relaxation energy. Light's energies are vertical ones, between the level and that band's edge. They're given where they lie in the gap and both charges keep the carrier on the defect, and don't show that it glows. A width is at half height, for a Gaussian. It takes one vibration along the line for all those in the cell, and so is narrower than they would give wherever soft and stiff ones both take part. A cross-section is for direct capture by many phonons alone, into one final structure, and is the coefficient over √(3kT/m), with the density-of-states mass. It leaves out capture through excited or hydrogen-like states, other vibrations, Auger capture and light, so a real one can be far larger. The carrier is taken to be in its band, though many oxides trap holes by themselves. A host's atom between the sites, with an empty site beside it, has sometimes just swung aside by about 1 Å, with its bonds whole. A small v is a vacancy.", "notes_with_values_in_HSE06_unless_they_name_another_method": ["Some of these results are doubtful; see the notes after them."], "band_gap_eV": {"HSE06": 5.77, "DD-r²SCAN": 6.95, "HISS": 6.62, "r²SCAN": 4.99}, "level_above_valence_band_eV": {"HSE06": 1.67, "DD-r²SCAN": 2.3, "HISS": 2.21, "r²SCAN": 1.18}, "distance_between_the_minima_u½Å": {"HSE06": 1.42, "DD-r²SCAN": 1.36, "HISS": 1.33, "r²SCAN": 1.21}, "longest_move_of_an_atom_Å": {"HSE06": 0.17, "DD-r²SCAN": 0.15, "HISS": 0.14, "r²SCAN": 0.15}, "part_of_each_relaxation_energy_from_ions_beyond_the_cell_eV": 0.21, "states": [{"charge": 0, "net_spin_μB": 1, "structure_in_HSE06": "A 4-fold site of Si is empty. A 3-fold site of N is empty. The two empty sites are 1.73 Å apart.", "relaxation_energy_eV": {"HSE06": 0.72, "DD-r²SCAN": 0.88, "HISS": 0.97, "r²SCAN": 0.55}, "phonon_energy_meV": {"HSE06": 50, "DD-r²SCAN": 57, "HISS": 61, "r²SCAN": 46}, "Huang_Rhys_factor": {"HSE06": 12.0, "DD-r²SCAN": 13.0, "HISS": 14.0, "r²SCAN": 9.0}}, {"charge": -1, "net_spin_μB": 0, "structure_in_HSE06": "A 4-fold site of Si is empty. A 3-fold site of N is empty. The two empty sites are 1.73 Å apart.", "relaxation_energy_eV": {"HSE06": 0.91, "DD-r²SCAN": 1.0, "HISS": 1.04, "r²SCAN": 0.7}, "phonon_energy_meV": {"HSE06": 54, "DD-r²SCAN": 61, "HISS": 64, "r²SCAN": 54}, "Huang_Rhys_factor": {"HSE06": 14.0, "DD-r²SCAN": 15.0, "HISS": 15.0, "r²SCAN": 11.0}}], "electron_capture": {"reaction": "v_N–v_Si(0) + e⁻ → v_N–v_Si(-1)", "centre": "neutral", "energy_released_eV": {"HSE06": 4.1, "DD-r²SCAN": 4.65, "HISS": 4.42, "r²SCAN": 3.81}, "barrier_rests_on_an_extended_curve_in": "r²SCAN", "barrier_on_the_curves_eV": {"HSE06": "over 2.5", "DD-r²SCAN": "over 2.5", "HISS": "over 2.5", "r²SCAN": "over 2.5"}, "Marcus's_barrier_eV": {"HSE06": "over 2.5", "DD-r²SCAN": "over 2.5", "HISS": "over 2.5", "r²SCAN": "over 2.5"}, "emitted_light_eV": {"HSE06": 3.19, "DD-r²SCAN": 3.65, "HISS": 3.38, "r²SCAN": 3.1}, "its_width_at_0_K_eV": {"HSE06": 0.61, "DD-r²SCAN": 0.64, "HISS": 0.66, "r²SCAN": 0.56}, "absorbed_light_that_frees_the_carrier_eV": {"HSE06": 4.82, "DD-r²SCAN": 5.53, "HISS": 5.38, "r²SCAN": 4.36}, "doubts_on_the_cross_section": "In HSE06 the capture releases over three times its relaxation energy, where one vibration gives far too little, and other routes usually take over.", "direct_multiphonon_cross_section_at_300_K_cm²": {"HSE06": "under 1e-24", "DD-r²SCAN": "under 1e-24", "HISS": "under 1e-24", "r²SCAN": "under 1e-24"}, "in_HSE06": {"coupling_eV_per_u½Å": 0.0013, "coupling_taken_at": "v_N–v_Si(-1)", "Sommerfeld_factor_at_300_K": 1.0}}, "hole_capture": {"reaction": "v_N–v_Si(-1) + h⁺ → v_N–v_Si(0)", "centre": "attractive", "energy_released_eV": {"HSE06": 1.67, "DD-r²SCAN": 2.3, "HISS": 2.21, "r²SCAN": 1.18}, "barrier_rests_on_an_extended_curve_in": "HSE06, DD-r²SCAN, HISS and r²SCAN", "Marcus's_barrier_eV": {"HSE06": 0.22, "DD-r²SCAN": 0.49, "HISS": 0.36, "r²SCAN": 0.12}, "emitted_light_eV": {"HSE06": 0.95, "DD-r²SCAN": 1.42, "HISS": 1.24, "r²SCAN": 0.63}, "its_width_at_0_K_eV": {"HSE06": 0.48, "DD-r²SCAN": 0.54, "HISS": 0.6, "r²SCAN": 0.46}, "absorbed_light_that_frees_the_carrier_eV": {"HSE06": 2.58, "DD-r²SCAN": 3.3, "HISS": 3.25, "r²SCAN": 1.88}, "doubts_on_the_cross_section": "An attractive centre often captures much faster through its hydrogen-like states.", "direct_multiphonon_cross_section_at_300_K_cm²": {"HSE06": 4.6e-18, "DD-r²SCAN": 7.5e-20, "HISS": 1.9e-18, "r²SCAN": 1.1e-16}, "its_range_among_the_hybrids_in_decades": 1.8, "in_HSE06": {"coupling_eV_per_u½Å": 0.0058, "coupling_taken_at": "v_N–v_Si(0)", "Sommerfeld_factor_at_300_K": 21.0, "coefficient_at_300_K_cm³_per_s": 5.3e-11, "cross_section_cm²": {"150 K": 7.3e-18, "450 K": 4.5e-18}, "its_activation_energy_near_300_K_eV": -0.01}}, "agreement_between_methods": {"the_level_lies": {"in the gap's lower half": "HSE06, DD-r²SCAN, HISS and r²SCAN"}, "the_lower_barrier_on_the_curves_is": {"the hole's": "HSE06, DD-r²SCAN, HISS and r²SCAN"}, "the_electron's_capture_is": {"inverted": "HSE06, DD-r²SCAN, HISS and r²SCAN"}, "the_hole's_capture_is": {"inverted": "HSE06, DD-r²SCAN, HISS and r²SCAN"}, "range_of_λ_among_the_hybrids_as_percent_of_its_mean": 21}, "atoms_in_HSE06": {"orbital_that_takes_the_carrier": "By Löwdin's projections at x = 0.5 and one k-point, which can make like atoms differ, it has 60% on N3 (mostly p), 9% on N1 (mostly p) and 8% on N2 (mostly p), and 3% on the half of the atoms that is furthest from the defect.", "bonds_and_near_distances_that_change_most_Å_from_0_to_-1": ["N2–N1 3.066 → 3.160", "Si1–N3 1.709 → 1.629", "Si2–N3 1.710 → 1.630", "N1–N3 3.061 → 3.131", "N2–N3 3.061 → 3.131", "Si1–N4 1.722 → 1.758", "N5–Si2 1.722 → 1.758", "Si1–N7 1.737 → 1.770", "Si2–N6 1.738 → 1.771"], "shortest_distances_between_a_vacancy's_neighbours_Å": ["N–N 3.06 → 3.13 (2.81 in the perfect crystal)", "N–N 3.06 → 3.13 (2.81 in the perfect crystal)", "N–N 3.07 → 3.16 (2.91 in the perfect crystal)", "Si–Si 4.10 → 4.09 (3.00 in the perfect crystal)"], "columns": "atom | place at x = 0, in Å from the defect's middle | move to x = 1, in Å | moments at x = 0 and 1, in μB | Bader charges likewise", "nearest_atoms": ["N1 | -0.66 1.52 -1.53 | 0.15 0.06 -0.05 | 0.05 0.00 | -2.27 -2.30", "N2 | -0.66 1.52 1.53 | 0.15 0.06 0.05 | 0.05 0.00 | -2.27 -2.30", "N3 | -2.06 -0.73 0.00 | -0.02 0.11 0.00 | 0.67 0.00 | -1.71 -2.30", "Si1 | -2.89 -0.98 -1.47 | 0.03 0.01 0.08 | 0.04 0.00 | 3.19 3.18", "Si2 | -2.89 -0.98 1.47 | 0.03 0.01 -0.08 | 0.04 0.00 | 3.19 3.18", "N4 | -2.08 -0.54 -2.92 | 0.00 0.01 0.03 | 0.00 0.00 | -2.40 -2.39", "N5 | -2.07 -0.54 2.92 | 0.00 0.01 -0.03 | 0.00 0.00 | -2.39 -2.39", "N6 | -4.48 -0.28 1.46 | -0.02 -0.03 0.00 | 0.00 0.00 | -2.39 -2.40", "N7 | -4.48 -0.28 -1.46 | -0.02 -0.03 0.00 | 0.00 0.00 | -2.39 -2.40"]}, "curves_in_HSE06": {"columns": "x | Q in u½Å | the cell's energy in eV above its own minimum, of v_N–v_Si(0) | of v_N–v_Si(-1). Brackets mark a point that the curve leaves out, as one charge's electrons are changing their state there or before it, and a dash one that wasn't obtained.", "points": ["-2.01 | -2.86 | 2.597 | 5.833", "-1.48 | -2.10 | 1.400 | 4.077", "-0.97 | -1.39 | 0.604 | 2.647", "-0.49 | -0.70 | 0.150 | 1.531", "0.00 | 0.00 | 0.000 | 0.701", "0.25 | 0.36 | 0.037 | 0.397", "0.50 | 0.71 | 0.144 | 0.178", "0.75 | 1.07 | 0.308 | 0.045", "1.00 | 1.42 | 0.516 | 0.000", "1.44 | 2.05 | 0.967 | 0.143", "1.91 | 2.72 | (1.508) | 0.603", "2.38 | 3.39 | – | 1.402", "2.87 | 4.09 | – | 2.601"]}, "host_crystal": {"primitive_cell_Å": ["0.0000 0.0000 -2.9061", "3.8027 -6.5865 0.0000", "-7.6055 0.0000 0.0000"], "supercell_matrix": [[0, 2, 1], [0, 1, -1], [-4, -1, 0]], "nearest_image_Å": 13.2, "means_over_directions_in_r²SCAN": {"optical_permittivity": 4.02, "static_permittivity": 7.75, "mean_longitudinal_optical_phonon_meV": 130}, "masses_of_one_band_and_valley_in_HSE06": {"electron": {"density_of_states": 0.71, "harmonic_mean": 0.47}, "hole": {"density_of_states": 1.0, "harmonic_mean": 0.96}}}, "notes_on_the_results": {"notes_with_values_in_HSE06_unless_they_name_another_method": ["This v_N–v_Si(-1) lies 0.34 eV above the lowest that was found at that charge, which lies on site 2 of N's 2 kinds (3 Si at a mean 1.74 Å in the crystal). The level between the two charges' lowest states, which needs a change of site, is at 1.33 eV from the valence band's edge."]}, "run_times": ["HSE06 relaxation and search for lower electronic states in our DFT code, 4 runs (166 atoms): 15 to 22 s each on one H100.", "HSE06 in our DFT code: both charges' relaxations, the points of both curves, and the searches for lower electronic states (166 atoms): 115 s on one H100.", "HSE06 relaxation of the perfect supercell, and band edges in the primitive cell, in our DFT code (168 atoms): 27 s on one H200.", "HSE06 electron–phonon couplings with the band edges in our DFT code (166 atoms): 97 s on one H100.", "DD-r²SCAN in our DFT code: both charges' relaxations, the points of both curves, and the searches for lower electronic states (166 atoms): 146 s on one H100.", "DD-r²SCAN relaxation of the perfect supercell, and band edges in the primitive cell, in our DFT code (168 atoms): 17 s on one H200.", "HISS in our DFT code: both charges' relaxations, the points of both curves, and the searches for lower electronic states (166 atoms): 153 s on one H100.", "HISS relaxation of the perfect supercell, and band edges in the primitive cell, in our DFT code (168 atoms): 37 s on one H200.", "r²SCAN in our DFT code: both charges' relaxations, the points of both curves, and the searches for lower electronic states (166 atoms): 559 s on 32 vCPUs (AMD EPYC).", "r²SCAN relaxation of the perfect supercell, and band edges in the primitive cell, in our DFT code (168 atoms): 12 s on 32 vCPUs (AMD EPYC)."]}